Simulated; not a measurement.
{"formula": "Cs2CdO2", "space_group": "C2/m", "property": "lattice thermal conductivity", "of": {"temperature_K": 600}, "method": {"name": "the phonons' Boltzmann equation by relaxation times, with three-phonon and isotope scattering, and wave-like tunnelling between branches, on forces from r²SCAN+rVV10", "program": "The DFT code and phono3py 4.13, with our own scripts for the force constants", "known_error": "In our tests near 300 K, some in PBEsol, crystals that were too anharmonic for this method or had imaginary modes came out at 0.3 to 4 times the measured value."}, "notes": ["The crystal is taken as perfectly ordered, and any mixing of its elements on one kind of site, as in a solid solution, would usually lower the conductivity, and greatly if their masses differ widely.", "An element's sites are numbered in the order in which the structure lists them.", "Wavevectors q are in the reciprocal axes of the conventional cell.", "The remaining notes are on the crystal's structure and ground state.", "The gap of an oxide of Zn, Cd, In or tetravalent Sn in r²SCAN+rVV10 is often half the real one."], "caution": "Some of these results are doubtful; see the notes after them.", "structure": {"cell": {"a": 12.721, "b": 6.159, "c": 7.754, "beta": 120.31}, "sites": [["Cs", "4i", 0.0178, 0, 0.2565], ["Cs", "4i", 0.328, 0, 0.8966], ["Cd", "4i", 0.3582, 0, 0.3882], ["O", "4i", 0.1941, 0, 0.1364], ["O", "4i", 0.4881, 0, 0.6866]], "relaxed_in": "r²SCAN+rVV10", "starting_structure": "a calculated one from the Open Quantum Materials Database"}, "values": {"conductivity_W_per_m_K": null}, "ground_state": {"method": "r²SCAN+rVV10", "program": "dft", "energy_above_hull_meV_per_atom": 37, "magnetic_order": "none"}, "notes_on_the_results": {"notes": ["The conductivity isn't settled, since the fitted force constants give imaginary phonons, among them one of 4i cm⁻¹ at q = (1/2, 0, −1/4) (in the Brillouin zone of C2/m), moving the atoms mostly along b, with 66% of its kinetic energy on Cs (36% on Cs1 and 31% on Cs2), 22% on Cd and 12% on O, which may be the fit's error or a real instability.", "With the imaginary modes simply left out, phono3py gives 0.53 W/(m K) at 600 K, as a mean over directions, with principal values from 0.40 to 0.69. That is by relaxation times and tunnelling, and without four-phonon scattering. It may be far off, and counts as no value. In our test in DFT, five real crystals with modes of up to 110i cm⁻¹ came out at 0.3 to 1.9 times their measured conductivities.", "Its harmonic spectrum, by frozen waves, leaves it unsettled whether any mode is imaginary. The lowest came out at 3i cm⁻¹ at q = (2/5, 0, −1/5).", "The remaining notes are on the crystal's structure and ground state.", "The crystal lies 37 meV per atom above another structure of this formula, one built by analogy with a form of Rb₂CdO₂, in space group Pbcn."]}, "run_times": {"this_property": ["Drawing of randomly displaced supercells: 2 s on 4 vCPUs (AMD EPYC).", "r²SCAN+rVV10 single point, 146 runs: from 6 s (30 atoms, 9 k-points) to 40 s (50 atoms, 6 k-points) on 16 vCPUs, summing to 43 min.", "r²SCAN DFPT permittivity and Born charges with their ground state (10 atoms, 60 k-points, further k-points of its own for the field's response): 22 s on 16 vCPUs (Intel Xeon).", "phono3py, harmonic phonons, after a fit of force constants to given forces (10 atoms, 990 q-points): 50 s on 16 vCPUs (AMD EPYC).", "phono3py, phonon Boltzmann transport by relaxation times with three-phonon scattering, after a fit of force constants to given forces (10 atoms, 990 q-points): 3.5 min on 16 vCPUs (AMD EPYC).", "Together these used 13 vCPU-hours."]}}